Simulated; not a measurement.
{"formula": "Na2MnPuSe4", "space_group": "P2/m", "property": "magnetic ground state among collinear orders", "method": {"name": "r²SCAN", "program": "dft", "known_error": "On compounds of Ce, Yb and the actinides in our tests, it told rightly whether a magnet has a net moment or is an antiferromagnet in 29 of 41, and gave moments to 30 of 43 that have no magnetic order."}, "notes": ["The moments are spins alone, and a site's is that within a sphere whose radius is about 0.4 of its atom's shortest bond.", "A label such as Se1 counts that element's sites, in the structure's order.", "The values with spin–orbit coupling rest on a further run, with no atom moved and the spins started along c. All the others leave it out. A small change in an actinide's spin doesn't show that the coupling matters little.", "The polarisation is averaged over about 0.1 eV.", "A partly filled 5f shell has several states in r²SCAN, and a calculation can end in one that is up to 0.1 eV per atom above the lowest, with another gap and another ranking of the magnetic orders.", "The moments on plutonium are the spins alone, without the orbital moment, which opposes the spin and is usually as large or larger. The real moments on plutonium, and their order, may be quite different, or they may vanish. With five 5f electrons plutonium's real moment is about 1 μB at most, and with six it is zero, so a larger spin here doesn't mean a larger real moment.", "Without a U, r²SCAN can turn an insulating sulfide or selenide with moments into a metal, as r²SCAN did GaV₄S₈ in our tests, though most such metals had no gap in HSE06 either.", "r²SCAN can give a metal moments that are too large, or that the real one lacks, and can choose the wrong order."], "caution": "Some of these results are doubtful; see the notes after them.", "values": {"magnetic_order": "ferromagnetic", "kind_of_order_is_decided_in_this_method": false, "net_moment_μB_per_formula_unit": 9.0, "magnetisation_T": 0.54, "site_moments_μB": {"Mn": 4.41, "Pu": 4.34, "Se1": -0.06, "Se2": -0.07}, "spin_polarisation_at_fermi_level_percent": 100, "whole_band_gap_of_the_insulating_spin_eV": 2.39, "with_spin_orbit": {"sizes_of_spin_moments_μB": {"Mn": 4.43, "Pu": 4.11}, "net_spin_moment_μB_per_formula_unit": 8.86}, "without_it_on_the_same_k_points": {"sizes_of_spin_moments_μB": {"Mn": 4.41, "Pu": 4.36}, "net_spin_moment_μB_per_formula_unit": 9.0}, "list_of_orders": [{"order": "parallel spins", "energy_meV_per_magnetic_atom": 0}, {"order": "spins opposed in none of the Mn–Pu pairs at 4.01 Å, all at 7.28 Å and all of the Mn–Mn pairs at 7.29 Å", "energy_meV_per_magnetic_atom": 0.3}, {"order": "spins opposed in 1/4 of the Mn–Pu pairs at 4.01 Å, 1/4 at 7.28 Å and none of the Mn–Mn pairs at 7.29 Å", "energy_meV_per_magnetic_atom": 9.9}, {"order": "spins opposed in all of the Mn–Pu pairs at 4.01 Å, none at 7.28 Å and all of the Mn–Mn pairs at 7.29 Å", "energy_meV_per_magnetic_atom": 40}, {"order": "Mn opposed to Pu (spins opposed in all of the Mn–Pu pairs at 4.01 Å, all at 7.28 Å and none of the Mn–Mn pairs at 7.29 Å)", "energy_meV_per_magnetic_atom": 109}]}, "structure": {"cell": {"a": 6.901, "b": 4.091, "c": 7.285, "beta": 108.78}, "sites": [["Na", "1a", 0, 0, 0], ["Na", "1e", 0.5, 0.5, 0], ["Mn", "1f", 0, 0.5, 0.5], ["Pu", "1g", 0.5, 0, 0.5], ["Se", "2m", 0.2315, 0, 0.7181], ["Se", "2n", 0.2499, 0.5, 0.2704]], "relaxed_in": "r²SCAN", "starting_structure": "a calculated one from the Alexandria database"}, "ground_state": {"method": "r²SCAN", "program": "dft", "energy_above_hull_meV_per_atom": 18}, "notes_on_the_results": {"notes": ["By their coarse meshes of k-points, the list's energies can be several meV off.", "The magnetic order is undecided, since the lowest states are too close to rank with confidence. One of them has opposed spins and no net moment, and the values are for another.", "This is the lowest state found from 11 collinear starts. The list's distances and energies, per Mn or Pu atom, are from rougher runs with fewer k-points, on the structure relaxed from parallel spins. With the two compared states relaxed and with the full k-points, the best other state lies 0.8 meV per Mn or Pu atom higher. The list leaves out further states, from +14.1 up.", "It is a half-metal, with its gap in the minority spin. r²SCAN puts the filled 5f levels of plutonium too high and the empty ones too low, which can close a gap, and then makes its magnetic order and spin polarisation unreliable."]}}